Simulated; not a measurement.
{"material": "amorphous Hf₄₂Nb₁₈Ta₁₀Te₃₀ oxide", "family": "optical oxide films and glasses", "design": {"base": "Hf", "second": "Nb", "second_percent": 18, "third": "Te", "third_percent": 30, "fourth": "Ta", "fourth_percent": 10}, "nominal_atomic_percent": {"Hf": 13.38, "Nb": 5.73, "O": 68.15, "Ta": 3.18, "Te": 9.55}, "method": "One cell of this glass, which learned potentials quenched from the melt and DFT then relaxed. One cell's values scatter about the glass's. Springs kept the hot anions from pairing. So fast a quench leaves more disorder than a real glass has, and the composition may really crystallise or unmix. VASP then calculated the cells in r²SCAN+rVV10 at one k-point, without spin. A cell counts as relaxed if no force is over 0.15 eV/Å. A learned potential proposes how the ions follow a strain or a field, and directions in which it slides are pinned. That can leave one cell's modulus a fifth too high. The moduli are Voigt's averages, an upper bound. Neighbours are counted within 1.32 times the cation's usual distance to its three nearest anions, and their means are over the cations. The mean bond length averages each kind of bond's median. The formation energy is from the elements' crystals and molecules, whose runs had their own cutoff and k-meshes, with no correction. The electrons' responses are plain r²SCAN's. The spectrum is of independent electrons on a finer mesh, with the empty bands raised by HSE06's shift. Tauc's line is fitted where α is 30,000 to 200,000 per cm, and no gap is given where it ends well below the cells' lowest transitions. The index is at 633 nm, from ε∞ in a finite field, with that spectrum's dispersion.", "check_against_measurements": {"summary": "Against measurements on dense films and bulk glasses of oxides and oxynitrides, this method's mean error, and its root-mean-square error in a change, were: density 1% low and 5% (45 cases); Young's modulus 18% low and 21% (29 cases); index 1% high and 3% (34 cases); dielectric constant κ 3% low and 37% (76 cases); Tauc gap 13% low and 23% (31 cases, and 1 with no value). Over amorphous materials of all sorts, they were 1% high and 2% for 50 bond lengths, and 1% high and 13% for 53 coordination numbers. No formation energy or thermal conductivity was compared.", "properties": {"density": {"bar": "met", "least_change_taken_as_resolved": "12%"}, "Young's modulus": {"bar": "missed, with an error in a change of 21% (23% among films), against a bar of 11% and 64% for predicting no change", "least_change_taken_as_resolved": "26%"}, "refractive index": {"bar": "missed, with an error in a change of 4.1% among films, against a bar of 3.5% and 19% for predicting no change", "least_change_taken_as_resolved": "7%"}, "dielectric constant κ": {"bar": "missed, with an error in a change of 37% (45% among films), against a bar of 15% and 90% for predicting no change", "least_change_taken_as_resolved": "57%"}, "Tauc gap": {"bar": "missed, with an error in a change of 23%, against a bar of 9% and 39% for predicting no change", "least_change_taken_as_resolved": "26%"}, "mean bond length": {"bar": "missed, with an error in a change of 2.7% among films, against a bar of 2% and 22% for predicting no change", "least_change_taken_as_resolved": "4%"}, "mean coordination number": {"bar": "missed, with an error in a change of 13% (15% among films), against a bar of 10% and 69% for predicting no change", "least_change_taken_as_resolved": "17%"}}}, "atoms_in_the_cell": {"Hf": 14, "Nb": 6, "O": 68, "Ta": 2, "Te": 10}, "density_g_per_cm3": 6.574, "youngs_modulus_gpa": 57.193, "mean_coordination": 5.062, "mean_bond_length_angstrom": 2.005, "formation_energy_ev_per_atom": -2.678, "static_dielectric_constant": 16.754, "refractive_index": 2.083, "tauc_gap_ev": 3.963, "bulk_modulus_gpa": 56.834, "shear_modulus_gpa": 21.465, "electronic_dielectric_constant": 4.152, "hse06_gap_between_levels_at_gamma_ev": 4.026, "failures": [], "structure_from_the_learned_potential": {"cubic_cell_side_angstrom": 11.34, "positions_angstrom": {"Hf": [[0.726, 2.766, 4.482], [4.57, 1.035, 0.819], [2.286, 8.049, 0.494], [8.259, 5.696, 2.749], [2.465, 4.871, 6.464], [6.315, 0.789, 9.139], [7.181, 2.893, 1.092], [10.324, 4.934, 7.123], [0.823, 5.718, 9.727], [7.608, 7.405, 6.17], [9.914, 1.009, 2.02], [0.645, 7.554, 4.729], [1.246, 2.067, 10.934], [9.992, 8.822, 1.791]], "Nb": [[4.852, 0.048, 5.936], [7.228, 4.015, 7.305], [7.058, 10.89, 3.047], [10.876, 8.563, 7.552], [5.787, 7.86, 1.583], [3.215, 5.91, 3.124]], "O": [[3.622, 4.997, 1.443], [9.672, 9.406, 11.089], [6.649, 10.236, 9.692], [1.493, 4.028, 3.098], [0.202, 9.203, 5.92], [0.054, 10.874, 2.543], [4.135, 4.69, 7.511], [11.004, 2.273, 9.588], [2.474, 0.679, 1.167], [2.425, 6.655, 10.521], [10.919, 6.331, 11.322], [6.502, 5.234, 8.6], [4.419, 11.3, 10.406], [5.6, 11.063, 1.863], [11.237, 0.385, 0.043], [2.028, 5.954, 4.74], [8.004, 6.682, 4.362], [8.432, 0.884, 9.178], [6.929, 8.943, 2.509], [7.232, 3.9, 2.935], [6.622, 7.958, 8.134], [7.732, 1.254, 2.305], [8.967, 10.453, 2.37], [6.384, 7.893, 11.041], [3.463, 2.608, 11.255], [5.02, 1.771, 5.026], [6.74, 11.323, 7.044], [10.444, 1.874, 3.641], [6.481, 2.59, 8.224], [6.242, 1.59, 11.069], [5.799, 6.502, 6.28], [8.473, 5.709, 6.861], [7.889, 9.312, 5.345], [1.905, 1.182, 3.833], [1.029, 4.959, 7.858], [4.274, 4.46, 4.131], [1.992, 0.948, 9.403], [4.5, 7.149, 3.155], [1.889, 6.952, 2.218], [2.423, 8.605, 4.652], [0.471, 8.914, 0.841], [8.972, 2.002, 0.38], [3.076, 11.058, 5.786], [6.707, 3.77, 5.525], [4.546, 0.569, 7.946], [8.991, 3.323, 7.541], [11.06, 10.165, 8.672], [11.007, 6.778, 6.334], [8.001, 0.553, 4.626], [5.301, 2.421, 2.214], [10.135, 4.802, 2.882], [5.875, 4.15, 0.08], [10.961, 3.957, 5.607], [10.119, 5.168, 9.282], [3.136, 7.025, 6.91], [9.057, 8.378, 7.523], [8.915, 7.148, 1.352], [4.082, 8.567, 1.002], [0.073, 2.626, 1.257], [0.373, 7.581, 8.882], [8.608, 4.61, 0.589], [6.475, 6.201, 1.837], [2.184, 3.09, 5.814], [1.988, 9.702, 10.457], [1.444, 4.048, 10.676], [4.775, 9.312, 6.496], [5.712, 10.661, 4.408], [10.702, 7.895, 3.358]], "Ta": [[5.623, 3.232, 4.009], [11.336, 10.085, 10.558]], "Te": [[0.255, 4.515, 1.732], [3.156, 10.884, 9.077], [9.165, 2.516, 9.772], [9.101, 6.099, 10.847], [8.386, 10.93, 6.17], [1.91, 11.03, 2.771], [4.075, 4.412, 11.031], [4.983, 6.384, 7.992], [7.513, 8.624, 9.66], [2.931, 8.952, 6.448]]}}, "structure_relaxed_by_dft": {"cubic_cell_side_angstrom": 11.346, "positions_angstrom": {"Hf": [[0.685, 2.707, 4.572], [4.513, 0.977, 0.891], [2.327, 8.104, 0.513], [8.246, 5.714, 2.734], [2.582, 4.836, 6.531], [6.226, 0.919, 9.127], [7.152, 2.91, 1.063], [10.352, 4.944, 7.146], [0.803, 5.8, 9.708], [7.568, 7.394, 6.199], [9.923, 1.056, 1.919], [0.707, 7.54, 4.72], [1.072, 2.143, 10.719], [10.058, 8.871, 1.778]], "Nb": [[4.877, 0.07, 5.872], [7.186, 4.148, 7.275], [7.099, 10.916, 2.942], [10.91, 8.589, 7.49], [5.867, 7.949, 1.593], [3.251, 5.981, 3.197]], "O": [[3.471, 4.967, 1.543], [9.763, 9.326, 11.048], [6.366, 10.277, 9.444], [1.406, 3.942, 3.168], [0.347, 9.207, 5.901], [11.331, 10.875, 2.493], [4.117, 4.585, 7.816], [10.853, 2.339, 9.451], [2.682, 0.316, 1.552], [2.404, 6.66, 10.59], [10.92, 6.303, 0.005], [6.589, 5.173, 8.84], [4.302, 0.095, 10.389], [5.774, 10.968, 1.624], [11.266, 0.392, 11.319], [2.026, 5.888, 4.796], [7.917, 6.648, 4.38], [8.336, 0.932, 9.152], [7.008, 8.93, 2.651], [7.169, 3.954, 2.885], [6.657, 7.89, 8.184], [7.777, 1.316, 2.269], [8.942, 10.497, 2.181], [6.543, 8.127, 11.08], [3.265, 2.544, 0.115], [4.934, 1.827, 5.086], [6.706, 0.086, 6.935], [10.46, 1.954, 3.511], [6.443, 2.659, 8.124], [6.175, 1.647, 11.053], [5.975, 6.075, 6.551], [8.535, 5.759, 6.869], [7.768, 9.313, 5.395], [1.739, 1.026, 4.046], [1.061, 5.043, 7.827], [4.3, 4.504, 4.201], [1.941, 0.971, 9.316], [4.602, 7.15, 3.156], [1.939, 7.071, 2.321], [2.591, 8.428, 4.71], [0.528, 8.951, 0.846], [8.952, 2.054, 0.285], [3.12, 10.914, 5.849], [6.782, 3.705, 5.477], [4.494, 0.645, 7.912], [8.934, 3.388, 7.589], [11.059, 10.197, 8.619], [11.057, 6.79, 6.316], [8.114, 0.473, 4.551], [5.301, 2.312, 2.28], [10.134, 4.837, 2.812], [5.705, 4.124, 0.226], [10.856, 3.834, 5.674], [10.122, 5.213, 9.285], [3.475, 6.882, 6.86], [9.094, 8.372, 7.401], [8.968, 7.175, 1.372], [4.142, 8.571, 1.012], [0.054, 2.677, 1.131], [0.379, 7.66, 8.893], [8.532, 4.679, 0.545], [6.512, 6.267, 1.727], [2.18, 3.093, 5.876], [2.025, 9.704, 10.421], [1.431, 4.079, 10.539], [4.966, 9.251, 6.351], [5.678, 10.825, 4.258], [10.738, 7.972, 3.384]], "Ta": [[5.624, 3.242, 4.023], [0.053, 10.072, 10.501]], "Te": [[0.297, 4.506, 1.755], [3.158, 10.954, 9.001], [9.019, 2.6, 9.693], [9.095, 6.178, 10.873], [8.354, 10.923, 6.143], [1.791, 10.858, 3.03], [3.915, 4.336, 11.156], [5.047, 6.235, 8.236], [7.486, 8.839, 9.59], [3.149, 8.802, 6.467]]}}, "run_times": ["melt and quench on the learned potential PET-MAD-S 1.6 (with VASP's single points, to correct its pressure), 6 runs (97 to 101 atoms): 8,098 to 9,956 s each on 4 vCPUs (AMD EPYC).", "r²SCAN+rVV10 relaxation in VASP, 6 runs (97 to 101 atoms): 423 to 1,743 s each on 16 vCPUs (AMD EPYC, Intel Xeon).", "r²SCAN response to a field in VASP, 4 runs (97 to 101 atoms): 1,407 to 5,692 s each on 16 vCPUs (AMD EPYC, Intel Xeon).", "r²SCAN+rVV10 force constants in VASP, 4 runs (97 to 101 atoms): 515 to 1,078 s each on 16 vCPUs (AMD EPYC, Intel Xeon).", "r²SCAN+rVV10 elastic constants in VASP, 6 runs (97 to 101 atoms): 918 to 1,544 s each on 16 vCPUs (AMD EPYC, Intel Xeon).", "HSE06 levels in VASP, 4 runs (97 to 101 atoms): 166 to 407 s each on 16 vCPUs (AMD EPYC, Intel Xeon).", "r²SCAN optical spectrum in VASP, 4 runs (97 to 101 atoms): 584 to 1,016 s each on 16 vCPUs (AMD EPYC, Intel Xeon)."]}